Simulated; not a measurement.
{"formula": "SrFeZnGa2", "space_group": "P4/mmm", "property": "plasma frequency and Fermi velocity", "method": {"name": "r²SCAN", "program": "The DFT code and BoltzTraP2 26.3.1", "known_error": "In our tests on 28 metals, its plasma frequencies missed the measured ones by 13% in the median and were mostly too high, most of all in the magnets Fe and FeSn, at 1.7 and 2.6 times the measured."}, "notes": ["BoltzTraP2 interpolated the bands from 244 irreducible k-points. The sums over the Fermi surface are at 300 K, without spin–orbit coupling. The plasma frequency is Drude's, unscreened. All electrons are taken to have one mean free path λ, which isn't calculated. Correlations that make electrons heavier are left out.", "These are the figures of the magnetic order that is given, and can change much with that order.", "The remaining notes are on the crystal's structure and ground state.", "r²SCAN puts the magnetic metals Cr, Fe and Co too low in energy beside many of their compounds, so one that has been made can seem unstable, most of all where that element is among its competing phases.", "r²SCAN can give a metal moments that are too large, or that the real one lacks, and can choose the wrong order."], "caution": "Some of these results are doubtful; see the notes after them.", "values": {"plasma_frequency_eV": 1.23, "rms_fermi_velocity_1e5_m_per_s": 3.25, "resistivity_times_mean_free_path_1e-16_ohm_m2": 117, "lowest_plasma_frequency_eV": 1.03, "highest_plasma_frequency_eV": 1.32, "resistivity_times_mean_free_path_along_best_axis_1e-16_ohm_m2": 104, "resistivity_times_mean_free_path_along_worst_axis_1e-16_ohm_m2": 158}, "structure": {"cell": {"a": 4.631, "c": 4.762}, "sites": [["Sr", "1a", 0, 0, 0], ["Fe", "1d", 0.5, 0.5, 0.5], ["Zn", "1c", 0.5, 0.5, 0], ["Ga", "2e", 0, 0.5, 0.5]], "relaxed_in": "r²SCAN", "starting_structure": "a calculated one from the Alexandria database"}, "ground_state": {"method": "r²SCAN", "program": "dft", "energy_above_hull_meV_per_atom": 146, "magnetic_order": "antiferromagnetic"}, "notes_on_the_results": {"notes": ["The plasma frequency is 1.32 eV in the ab plane and 1.03 along c, with a root mean square of 1.23. On their own k-mesh, these sums have 0.11 states per eV and atom at the Fermi level.", "The resistivity times λ is 104 × 10⁻¹⁶ Ω m² in the ab plane and 158 along c, with a harmonic mean of 117.", "In this method it has few carriers, whose number rests on a slight overlap of the bands, so these figures are only rough."]}, "run_times": {"this_property": ["r²SCAN single point with band energies, 5 runs (10 atoms, 432 k-points, spin-polarised): from 9 s (bands at 40 k-points) to 35 s (bands at 320 k-points) on 16 vCPUs (AMD EPYC), summing to 1.9 min.", "BoltzTraP2, band interpolation and Boltzmann transport, 3 runs (10 atoms, 6 bands): from 6 s (40 irreducible k-points) to 7 s (244 irreducible k-points) on 4 vCPUs (AMD EPYC), summing to 19 s.", "Together these used 32 vCPU-minutes."]}}